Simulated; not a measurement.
{"formula": "Mg2TeO5", "space_group": "C2/c", "property": "band gap", "method": {"name": "HSE06, without phonons or spin–orbit coupling, but for the values that name the coupling", "program": "dft"}, "notes": ["The change that spin–orbit coupling makes to the gap is from HSE06 made self-consistent with it.", "Coordinates of k are in the reciprocal axes of the conventional cell."], "values": {"band_gap_eV": 4.4, "gap_type": "indirect", "valence_top_at": "zone-boundary point k = (0.5, 0.5, 0)", "conduction_bottom_at": "Γ", "least_direct_gap_eV": 4.56, "least_direct_gap_at": "Γ", "band_gap_with_spin_orbit_eV": 4.41, "least_direct_gap_with_spin_orbit_eV": 4.57}, "structure": {"cell": {"a": 10.36, "b": 5.153, "c": 7.182, "beta": 112.34}, "sites": [["Mg", "8f", 0.1356, 0.4837, 0.2354], ["Te", "4a", 0, 0, 0], ["O", "4e", 0, 0.8192, 0.25], ["O", "8f", 0.0775, 0.3189, 0.4562], ["O", "8f", 0.1778, 0.1403, 0.1425]], "relaxed_in": "r²SCAN", "starting_structure": "a calculated one from the Alexandria database"}, "ground_state": {"method": "r²SCAN", "program": "dft", "energy_above_hull_meV_per_atom": 10, "band_gap_eV": 3.27, "band_gap_with_spin_orbit_eV": 3.28, "magnetic_order": "none"}, "notes_on_the_results": {"on_the_method": {"known_error": "In our tests on crystals other than halides to which it gave 4 to 6 eV, HSE06 missed 14 measured band gaps by 0.4 eV on average, nearly always too narrow, and 28 edges of absorption by as much, either way."}}, "run_times": {"this_property": ["HSE06 single point with band energies, 2 runs (16 atoms, 30 k-points): 11 s (bands at 1 k-point) and 23 s (bands at 6 k-points) on 16 vCPUs.", "HSE06+SOC single point with band energies (16 atoms, 30 k-points, bands at 1 k-point): 1.9 min on 16 vCPUs (Intel Xeon).", "Together these used 39 vCPU-minutes."]}}